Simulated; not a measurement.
{"material": "amorphous As₄₀Ge₂₀Te₄₀", "nominal_atomic_percent": {"As": 40.0, "Ge": 20.0, "Te": 40.0}, "how_its_cells_were_made": "A learned potential (a NEP) cooled 6 melts of about 100 atoms (starting temperature 1200 K) at 0.7 K/ps, under 0.3 GPa, and another, PET-MAD, annealed them. VASP, in r²SCAN+rVV10 without spin, then relaxed each glass's atoms and volume at 0 K. The melts were cooled under a load, which was chosen to bring six trial glasses near their measured densities. So fast a quench leaves more disorder than a real glass has, and the composition may really crystallise or unmix.", "cell": "Number 1 of 6. One cell's values scatter about the glass's.", "atoms_in_the_cell": {"As": 40, "Ge": 20, "Te": 40}, "structure": {"method": "A learned potential's quench, last relaxed in r²SCAN+rVV10 by our DFT code.", "cubic_cell_side_angstrom": 14.545, "positions_angstrom": {"As": [[2.84, 3.7, 2.19], [12.44, 6.34, 8.52], [7.32, 9.2, 5.34], [13.41, 10.27, 8.72], [8.39, 0.31, 14.45], [4.25, 1.35, 14.39], [7.75, 1.14, 8.4], [9.05, 14.03, 6.94], [4.42, 6.04, 8.78], [10.55, 5.3, 10.95], [6.5, 11.05, 7.57], [10.62, 12.05, 1.81], [9.36, 3.05, 8.12], [7.05, 12.92, 5.98], [9.84, 7.12, 12.5], [4.53, 2.75, 3.72], [13.75, 5.28, 11.44], [4.05, 11.61, 11.57], [10.71, 1.44, 9.36], [0.26, 6.17, 7.61], [11.77, 12.02, 9.48], [4.08, 9.1, 11.57], [9.0, 12.43, 14.49], [6.56, 8.92, 11.2], [2.92, 14.46, 1.34], [10.82, 3.26, 12.35], [1.29, 1.83, 1.72], [8.38, 4.43, 9.95], [8.43, 0.56, 10.73], [1.44, 4.79, 3.9], [8.41, 2.78, 11.81], [11.91, 0.75, 7.31], [3.12, 10.77, 5.35], [1.28, 13.69, 14.17], [4.2, 8.79, 14.02], [8.06, 11.37, 4.24], [5.53, 3.79, 9.01], [1.82, 9.47, 14.32], [9.81, 11.86, 7.96], [12.41, 2.74, 10.5]], "Ge": [[2.97, 6.59, 4.78], [0.25, 1.39, 3.95], [5.12, 9.73, 4.32], [13.1, 3.47, 1.18], [11.66, 14.23, 2.18], [7.38, 7.54, 3.37], [1.19, 6.36, 14.14], [9.09, 3.4, 2.08], [1.26, 1.25, 6.34], [6.03, 14.38, 13.53], [12.52, 8.34, 10.01], [0.31, 12.25, 1.38], [12.44, 9.62, 6.55], [2.03, 11.61, 13.03], [10.92, 6.02, 3.48], [13.24, 13.85, 8.75], [5.7, 2.16, 1.65], [12.87, 13.2, 13.11], [1.83, 8.69, 5.72], [12.67, 2.64, 3.52]], "Te": [[7.41, 0.3, 2.34], [0.34, 6.44, 2.17], [9.97, 8.84, 10.53], [13.74, 2.63, 7.43], [5.2, 0.85, 6.72], [1.57, 8.37, 8.25], [11.78, 1.31, 0.16], [7.07, 12.0, 9.88], [14.08, 7.84, 12.15], [1.13, 4.82, 9.68], [11.14, 11.67, 5.63], [6.97, 4.14, 0.59], [10.41, 12.42, 12.26], [10.46, 8.64, 3.16], [12.71, 10.94, 0.54], [3.85, 6.19, 13.87], [4.49, 7.6, 2.82], [13.88, 13.41, 3.53], [8.45, 5.2, 4.23], [14.07, 9.18, 4.56], [7.17, 6.82, 12.76], [6.39, 7.83, 8.82], [4.91, 3.12, 11.49], [3.86, 0.29, 4.37], [8.6, 8.21, 1.14], [3.31, 2.66, 7.84], [12.43, 4.59, 5.2], [5.86, 11.59, 2.71], [10.95, 5.17, 0.95], [14.43, 11.51, 11.56], [5.58, 0.41, 10.94], [0.75, 13.3, 7.27], [2.12, 10.53, 2.14], [10.89, 7.52, 6.77], [13.86, 0.58, 11.03], [3.92, 11.43, 7.74], [5.6, 11.81, 13.66], [5.08, 5.97, 6.22], [10.72, 1.0, 4.18], [0.58, 3.93, 13.2]]}}, "density": {"method": "The volume that VASP's r²SCAN+rVV10 gave after the learned potential's quench.", "known_error": "It was about 4% under the measured density in 32 chalcogenide glasses and films.", "g_per_cm3": 5.16}, "thermal_conductivity": {"method": "Calculated by the harmonic theory of Allen and Feldman, in r²SCAN+rVV10 without spin, by our plane-wave PAW DFT code. That relaxed the cell's atoms again at its volume, to 0.003 eV/Å, and found its force constants by perturbation theory, at 300 eV and Γ. They were interpolated to 4×4×4 wavevectors. The long-ranged forces of the Born charges are left out in this cell, where the filled and empty levels at that k-point, which may be a defect's, lie within 0.5 eV, and the levels there are smeared by 0.05 eV. A mode's diffusivity sums its couplings to the others by the heat flux, and we gave that sum's delta function a Gaussian's standard deviation of 0.35 meV, which is four spacings of the lower half of the modes. The modes have Bose–Einstein statistics, and the structure is frozen at every temperature. Anharmonicity, the long free paths of sound waves, any electrons' heat and a film's interfaces are left out.", "known_error": "It usually reads low, and it failed its check on changes. For about 35 chalcogenide glasses and films at room temperature, it gave a median of about 0.75 of the measured value, and 0.6 to 1.15 for eight in ten. Most bulk selenides read about 0.7, as did Ge₂Sb₂Te₅, the best-measured film, while one laboratory's films and two Te-rich glasses mostly read high. It followed the changes among bulk Ge–Ga–Se glasses, but among like tellurides it did worse than assuming none. Other temperatures are unchecked, and many such glasses soften or crystallise below 600 K.", "at_300_k_w_per_m_k": 0.143, "along_x_y_and_z_at_300_k_w_per_m_k": [0.156, 0.141, 0.131], "by_temperature_w_per_m_k": {"100 K": 0.132, "150 K": 0.138, "200 K": 0.141, "250 K": 0.142, "300 K": 0.143, "400 K": 0.143, "500 K": 0.144, "600 K": 0.144}}, "run_times": ["r²SCAN+rVV10 relaxation, perturbation theory and Allen–Feldman sums in our DFT code (100 atoms): 828 s on 16 vCPUs (AMD EPYC)."]}